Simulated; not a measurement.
{"material": "amorphous SiO₂/largely crystalline HfO₂ with an oxide layer of 50% Al and 50% Sc", "family": "dipole layers between amorphous silica and largely crystalline hafnia", "design": {"dopant": "Sc", "codopant": "Al", "share": 50}, "added_cations_1e14_per_cm2": {"Al": 3.63, "Sc": 3.63}, "method": "Learned potentials made this structure. NEP89 quenched the two films, and PET-MAD relaxed them, and then, with every mass set to 25 u, melted the middle of the stack at 5000 K, held it at 3200 K for 4.5 ps, cooled it to 1400 K in 9 ps and then to 100 K, and relaxed it. r²SCAN at 500 eV (PAW, Γ point, dipole correction) then relaxed it for up to 12 steps, towards 0.12 eV/Å. Atoms tagged 0 stayed where the potentials put them, and those tagged 2 moved as one body. The undoped stacks' and crystalline oxides' values were calculated beforehand in the DFT code, with the same PAW files. A threshold shift is the vacuum step of a blank, which is the same stack with a layer of HfO₂, less this stack's.", "check_against_measurements": "This method missed its check: for six elements, differences between mean shifts were 0.32 V off, where 0.25 was allowed and predicting no change gives 0.44. That supports a large change's direction, and not its size. The other quantities are unchecked. Measured with Al alone, in other stacks: +40 mV for each 10¹⁴/cm² (Suarez-Segovia et al., IEEE Electron Device Letters), and +0.12 V for 0.56 nm of its oxide (Zheng et al., IEEE Transactions on Electron Devices, 2022). Measured with Sc alone, in other stacks: −0.05 V for a whole film of its oxide, with fixed charge taken out (Adachi et al., ECS Transactions 11(4), 157, 2007).", "limits": "There is no silicon channel, gate metal or fixed charge, and the layer was put at the interface by hand. The potentials have no explicit long-range electrostatics. PET-MAD's energies favour large dipoles more than r²SCAN's do, so it probably exaggerates differences between layers. The slab's free faces can set its gap. The melt's height is fixed by an assumed volume for each oxide, which the added thickness mostly repeats.", "note": "This is one small glass. Its step scatters from glass to glass by 0.6 to 1.2 V, depending on the layer, so only the mean of many is a prediction. A state's shares are as the DFT code divides it among the atoms, and another division would give other shares.", "zero_of_the_shifts": "The blank only adds HfO₂ to HfO₂, which should shift nothing, yet its vacuum step lies 0.26 ± 0.05 V from that of the stack with no layer, for an unknown cause. So the zero of these shifts is unsure by about that much, and those from the blank were mostly more negative than the measured ones. This layer's mean shift is negative from the blank and positive from the stack with no layer, so the calculation doesn't show which way it moves a threshold.", "threshold_shift_of_all_cells_V": {"mean": -0.108, "standard_error": 0.071, "cells": 127, "mean_from_the_stack_with_no_layer": 0.156}, "r2SCAN": {"vacuum_step_hafnia_less_silica_eV": -2.952, "slab_gap_eV": 3.354, "highest_filled_state_shares": {"O": 0.96, "Si": 0.04, "Hf": 0.0, "Al": 0.0, "Sc": 0.01}, "lowest_empty_state_shares": {"O": 0.4, "Si": 0.0, "Hf": 0.6, "Al": 0.0, "Sc": 0.0}, "threshold_shift_V": 1.954, "largest_force_left_eV_per_angstrom": 0.091, "dopants": {"Al": {"effective_coordination_number": 4.38, "oxygen_bond_angstrom": 1.842, "share_of_its_oxygens_on_Si": 0.21, "share_of_its_oxygens_on_Hf": 0.57}, "Sc": {"effective_coordination_number": 4.72, "oxygen_bond_angstrom": 2.049, "share_of_its_oxygens_on_Si": 0.45, "share_of_its_oxygens_on_Hf": 0.45}}, "Si_O_Si_bridges": 41, "oxygens_on_one_Si": 14, "O_O_bonds": 0}, "structure_from_the_learned_potentials": {"cell_angstrom": [10.5, 10.5, 29.0], "elements": "O O Si Si Si Si O Si O O O Si O O O O O O O O Si Si Si Si O O O O O O O Si O O O O O O Si O Si O O O Si Si Si Si O O Si Si Si O O O Si O O O O O O Si Si Si O O O O O O Hf O O O Hf O Hf O O Hf Hf O Hf O O O O Hf O Hf Hf O O O O O O O O O O O O O O O O Hf O O Hf Hf O Hf O O O O Hf Hf Hf O Hf Hf Hf Hf O O O O O O Hf O O O O Hf Hf O O Hf Al O O Sc Al Sc O O O O O Al Al Sc O O Sc O O O", "tags": "01000011111001110101001001000010001001101101101111101111101100010011000011211122222122212221112211222121211111121222211212121221121122211211212111111111111111111111", "positions_angstrom": [[1.488, 1.186, 7.134], [3.963, 1.612, 10.054], [5.208, 3.607, 6.478], [2.001, 6.512, 8.699], [0.108, 1.765, 7.829], [2.524, 10.424, 6.908], [8.988, 2.795, 11.318], [9.1, 2.823, 15.152], [5.135, 2.152, 12.619], [4.23, 9.336, 13.412], [7.58, 5.535, 14.281], [10.142, 4.735, 8.128], [2.964, 9.984, 8.427], [7.399, 8.989, 11.109], [4.274, 9.67, 10.638], [7.213, 10.023, 13.566], [0.076, 7.246, 5.335], [8.869, 8.006, 13.311], [6.92, 10.474, 6.347], [6.365, 7.493, 12.882], [5.449, 0.636, 6.681], [6.545, 5.991, 6.62], [4.126, 4.977, 11.775], [3.738, 6.014, 6.343], [5.057, 3.62, 8.095], [6.763, 3.957, 10.133], [7.717, 6.801, 5.864], [5.443, 2.107, 6.001], [2.614, 6.814, 5.51], [1.752, 9.341, 5.976], [2.117, 7.061, 10.165], [5.653, 4.68, 9.158], [9.348, 0.839, 7.319], [1.266, 7.563, 7.703], [7.775, 1.097, 9.837], [9.539, 5.99, 7.308], [3.376, 6.123, 7.928], [2.168, 8.678, 12.067], [8.294, 4.161, 10.652], [9.103, 8.836, 6.449], [3.41, 9.723, 12.083], [0.055, 1.794, 9.437], [10.342, 3.314, 7.348], [10.434, 3.548, 14.412], [6.208, 6.146, 13.764], [9.23, 7.217, 6.264], [3.841, 2.025, 11.633], [7.447, 8.675, 12.704], [4.62, 5.28, 10.252], [9.11, 4.437, 9.297], [9.284, 1.491, 10.42], [4.172, 0.146, 9.306], [1.952, 7.09, 11.786], [8.503, 5.305, 11.728], [0.649, 6.438, 12.432], [0.415, 9.379, 14.52], [9.675, 8.401, 14.735], [7.96, 9.428, 8.544], [3.285, 3.574, 11.682], [9.535, 10.405, 10.831], [6.523, 4.466, 6.052], [3.907, 4.44, 5.915], [3.986, 0.092, 6.161], [8.095, 9.992, 10.064], [1.427, 7.761, 6.086], [8.323, 10.082, 7.117], [5.433, 4.923, 12.857], [3.253, 6.216, 12.31], [5.176, 6.732, 6.153], [1.083, 5.178, 8.739], [6.45, 5.825, 8.27], [5.37, 0.556, 8.3], [7.547, 1.306, 19.474], [6.045, 2.718, 19.213], [7.503, 4.227, 21.843], [9.171, 7.973, 19.318], [5.675, 9.611, 18.01], [9.359, 5.52, 20.044], [7.504, 8.008, 23.222], [0.508, 6.761, 21.641], [4.003, 4.233, 21.853], [5.754, 5.343, 22.126], [4.002, 8.011, 23.228], [3.974, 8.473, 18.024], [5.754, 0.099, 22.135], [0.503, 4.232, 21.852], [9.253, 1.462, 23.615], [8.971, 2.665, 19.32], [2.252, 1.467, 23.622], [4.003, 2.763, 23.246], [5.754, 1.464, 23.612], [0.456, 7.141, 19.465], [7.626, 6.786, 19.57], [4.069, 0.616, 17.85], [2.254, 9.159, 23.659], [2.253, 3.911, 23.665], [0.36, 5.777, 17.902], [0.69, 0.37, 17.816], [9.25, 3.907, 23.664], [0.506, 9.486, 21.842], [3.996, 1.514, 21.659], [3.428, 4.01, 14.442], [2.252, 6.716, 23.606], [2.198, 8.283, 19.836], [7.502, 1.509, 21.657], [0.763, 3.229, 18.679], [2.289, 0.616, 19.89], [5.589, 5.621, 19.976], [7.24, 0.448, 17.663], [5.511, 3.087, 14.333], [5.803, 9.367, 16.055], [3.991, 6.762, 21.642], [7.379, 0.178, 15.407], [0.505, 8.009, 23.227], [5.755, 9.155, 23.654], [2.253, 0.105, 22.14], [7.503, 9.482, 21.836], [3.973, 5.786, 17.858], [5.236, 4.222, 16.197], [4.002, 9.486, 21.843], [2.268, 9.555, 18.201], [0.503, 2.762, 23.247], [4.186, 1.69, 19.574], [9.254, 6.712, 23.594], [0.322, 1.454, 19.471], [9.253, 5.343, 22.126], [2.253, 5.349, 22.131], [3.96, 7.012, 19.495], [5.71, 0.244, 19.952], [5.756, 3.909, 23.665], [7.492, 5.277, 18.189], [2.277, 5.706, 19.94], [5.752, 6.715, 23.593], [0.505, 1.514, 21.66], [7.503, 2.76, 23.243], [3.695, 3.32, 18.643], [9.247, 0.268, 20.038], [9.252, 9.152, 23.652], [1.08, 8.06, 17.571], [9.411, 4.33, 18.287], [9.255, 0.099, 22.135], [5.127, 1.442, 15.385], [7.502, 6.756, 21.639], [5.552, 4.426, 18.16], [3.767, 5.439, 15.617], [2.91, 0.802, 12.232], [10.225, 6.921, 15.23], [9.466, 5.806, 13.311], [1.763, 3.539, 14.98], [2.179, 4.552, 18.261], [8.614, 9.14, 15.722], [2.728, 6.989, 15.567], [2.742, 9.931, 16.068], [1.904, 4.81, 16.237], [2.111, 1.914, 15.623], [3.594, 0.998, 16.079], [1.129, 6.686, 16.327], [0.72, 0.325, 15.734], [5.08, 6.534, 14.9], [9.399, 1.23, 15.436], [4.088, 8.446, 15.105], [6.128, 8.05, 19.172], [7.539, 2.559, 14.594], [8.988, 3.621, 16.541]]}, "structure_after_r2SCAN": {"cell_angstrom": [10.5, 10.5, 29.0], "elements": "O O Si Si Si Si O Si O O O Si O O O O O O O O Si Si Si Si O O O O O O O Si O O O O O O Si O Si O O O Si Si Si Si O O Si Si Si O O O Si O O O O O O Si Si Si O O O O O O Hf O O O Hf O Hf O O Hf Hf O Hf O O O O Hf O Hf Hf O O O O O O O O O O O O O O O O Hf O O Hf Hf O Hf O O O O Hf Hf Hf O Hf Hf Hf Hf O O O O O O Hf O O O O Hf Hf O O Hf Al O O Sc Al Sc O O O O O Al Al Sc O O Sc O O O", "tags": "01000011111001110101001001000010001001101101101111101111101100010011000011211122222122212221112211222121211111121222211212121221121122211211212111111111111111111111", "positions_angstrom": [[1.488, 1.186, 7.134], [3.877, 1.633, 9.969], [5.208, 3.607, 6.478], [2.001, 6.512, 8.699], [0.108, 1.765, 7.829], [2.524, 10.424, 6.908], [8.95, 2.81, 11.322], [9.033, 2.852, 14.894], [5.046, 2.2, 12.471], [4.174, 9.49, 13.384], [7.491, 5.623, 14.208], [10.142, 4.735, 8.128], [2.964, 9.984, 8.427], [7.273, 9.024, 10.994], [4.266, 9.716, 10.659], [7.1, 10.097, 13.393], [0.076, 7.246, 5.335], [8.732, 8.062, 13.168], [6.92, 10.474, 6.347], [6.226, 7.551, 12.787], [5.449, 0.636, 6.681], [6.545, 5.991, 6.62], [4.047, 5.017, 11.706], [3.738, 6.014, 6.343], [5.057, 3.62, 8.095], [6.73, 3.929, 10.132], [7.717, 6.801, 5.864], [5.443, 2.107, 6.001], [2.614, 6.814, 5.51], [1.752, 9.341, 5.976], [2.096, 7.11, 10.148], [5.653, 4.68, 9.158], [9.348, 0.839, 7.319], [1.266, 7.563, 7.703], [7.762, 1.145, 9.77], [9.539, 5.99, 7.308], [3.376, 6.123, 7.928], [2.132, 8.732, 12.058], [8.26, 4.159, 10.619], [9.103, 8.836, 6.449], [3.348, 9.807, 12.047], [0.037, 1.79, 9.444], [10.342, 3.314, 7.348], [10.387, 3.524, 14.171], [6.118, 6.207, 13.676], [9.23, 7.217, 6.264], [3.732, 2.08, 11.519], [7.31, 8.724, 12.576], [4.607, 5.321, 10.22], [9.1, 4.426, 9.289], [9.252, 1.515, 10.408], [4.172, 0.146, 9.306], [1.912, 7.15, 11.755], [8.414, 5.339, 11.661], [0.594, 6.515, 12.386], [0.27, 9.406, 14.35], [9.511, 8.463, 14.598], [7.96, 9.428, 8.544], [3.184, 3.63, 11.567], [9.45, 10.436, 10.873], [6.523, 4.466, 6.052], [3.907, 4.44, 5.915], [3.986, 0.092, 6.161], [8.051, 10.041, 10.03], [1.427, 7.761, 6.086], [8.323, 10.082, 7.117], [5.373, 4.963, 12.774], [3.201, 6.259, 12.276], [5.176, 6.732, 6.153], [1.083, 5.178, 8.739], [6.45, 5.825, 8.27], [5.37, 0.556, 8.3], [7.427, 1.356, 19.214], [5.922, 2.753, 18.951], [7.375, 4.292, 21.574], [9.042, 8.026, 19.061], [5.549, 9.656, 17.789], [9.228, 5.573, 19.782], [7.376, 8.073, 22.952], [0.38, 6.826, 21.371], [3.875, 4.298, 21.583], [5.626, 5.409, 21.857], [3.873, 8.076, 22.958], [3.845, 8.516, 17.76], [5.626, 0.165, 21.865], [0.375, 4.297, 21.583], [9.125, 1.527, 23.345], [8.837, 2.704, 18.996], [2.124, 1.532, 23.353], [3.875, 2.828, 22.976], [5.625, 1.529, 23.343], [0.333, 7.2, 19.207], [7.505, 6.842, 19.295], [3.954, 0.662, 17.597], [2.125, 9.224, 23.389], [2.125, 3.977, 23.396], [0.248, 5.831, 17.657], [0.581, 0.444, 17.552], [9.122, 3.972, 23.394], [0.378, 9.551, 21.573], [3.868, 1.579, 21.39], [3.345, 4.067, 14.247], [2.124, 6.782, 23.336], [2.078, 8.344, 19.591], [7.374, 1.574, 21.388], [0.633, 3.299, 18.462], [2.162, 0.667, 19.638], [5.458, 5.665, 19.724], [7.11, 0.493, 17.437], [5.468, 3.143, 14.145], [5.689, 9.399, 15.861], [3.863, 6.827, 21.372], [7.241, 0.267, 15.213], [0.377, 8.074, 22.958], [5.627, 9.22, 23.384], [2.125, 0.17, 21.87], [7.375, 9.547, 21.566], [3.846, 5.833, 17.586], [5.14, 4.23, 15.999], [3.873, 9.552, 21.573], [2.136, 9.614, 17.954], [0.375, 2.827, 22.977], [4.059, 1.735, 19.305], [9.126, 6.777, 23.325], [0.193, 1.514, 19.198], [9.125, 5.408, 21.857], [2.125, 5.414, 21.862], [3.836, 7.06, 19.222], [5.586, 0.293, 19.709], [5.628, 3.974, 23.395], [7.367, 5.317, 17.94], [2.147, 5.765, 19.682], [5.623, 6.78, 23.323], [0.377, 1.579, 21.39], [7.375, 2.825, 22.973], [3.572, 3.393, 18.455], [9.126, 0.33, 19.782], [9.124, 9.218, 23.383], [0.948, 8.12, 17.336], [9.285, 4.391, 18.012], [9.127, 0.164, 21.866], [5.102, 1.468, 15.196], [7.373, 6.821, 21.369], [5.435, 4.463, 17.934], [3.636, 5.478, 15.431], [2.8, 0.874, 12.157], [10.05, 6.98, 15.086], [9.374, 5.909, 13.2], [1.688, 3.565, 14.727], [2.052, 4.592, 18.012], [8.452, 9.199, 15.572], [2.582, 7.014, 15.368], [2.621, 9.969, 15.851], [1.763, 4.822, 16.003], [2.067, 1.948, 15.369], [3.532, 1.004, 15.8], [0.988, 6.726, 16.106], [0.633, 0.404, 15.468], [4.973, 6.572, 14.797], [9.288, 1.27, 15.243], [3.975, 8.461, 14.985], [5.972, 8.082, 18.954], [7.473, 2.613, 14.349], [8.926, 3.701, 16.256]]}, "run_times": ["melt and quench of 2 cells with the learned potential PET-MAD, 64 runs (164 atoms): 2,060 to 5,225 s each on 4 vCPUs (AMD EPYC, Intel Xeon).", "r²SCAN relaxation, 128 runs (164 atoms): 98 to 963 s each on 16 vCPUs (AMD EPYC, Intel Xeon).", "HSE06 single point, 4 runs (164 atoms): 377 to 1,376 s each on 16 vCPUs (AMD EPYC, Intel Xeon)."]}